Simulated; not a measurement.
{"material": "amorphous SiO₂/largely crystalline HfO₂ with an oxide layer of 50% Ca and 50% Ce, at 10.9×10¹⁴ cations/cm²", "family": "thinner and thicker dipole layers between amorphous silica and largely crystalline hafnia", "design": {"dopant": "Ca", "codopant": "Ce", "share": 50, "cations": 12}, "added_cations_1e14_per_cm2": {"Ca": 5.44, "Ce": 5.44}, "method": "Learned potentials made this structure. NEP89 quenched the two films, and PET-MAD relaxed them, and then, with every mass set to 25 u, melted the middle of the stack at 5000 K, held it at 3200 K for 4.5 ps, cooled it to 1400 K in 9 ps and then to 100 K, and relaxed it. r²SCAN at 500 eV (PAW, Γ point, dipole correction) then relaxed it for up to 12 steps, towards 0.12 eV/Å. Atoms tagged 0 stayed where the potentials put them, and those tagged 2 moved as one body. The undoped stacks' and crystalline oxides' values were calculated beforehand in the DFT code, with the same PAW files. A threshold shift is the vacuum step of a blank, which is the same stack with a layer of HfO₂, less this stack's. The blank's layer has as many cations as this one. What HSE06 adds to the blank is taken from a blank with eight. No cell was tested for whether bonds still join the silica to the hafnia.", "check_against_measurements": "At this dose the method failed its check. With La, Al and Y, mean shifts from the blank were 0.37 V off, where predicting no shift gives 0.29, though the three came out in the measured order. From the stack with no layer, which wasn't the check's zero, they were 0.20 V off. The measured values were interpolated or scaled from other doses, and the other elements and quantities are unchecked at this one. No measured shift was compared for Ca. No measured shift was compared for Ce.", "limits": "There is no silicon channel, gate metal or fixed charge, and the layer was put at the interface by hand. The potentials have no explicit long-range electrostatics. PET-MAD's energies favour large dipoles more than r²SCAN's do, so it probably exaggerates differences between layers. The slab's free faces can set its gap. The melt's height is fixed by an assumed volume for each oxide, which the added thickness mostly repeats.", "note": "This is one small glass. Its step scatters from glass to glass by 0.6 to 1.2 V, depending on the layer, so only the mean of many is a prediction. A state's shares are as the DFT code divides it among the atoms, and another division would give other shares.", "zero_of_the_shifts": "The blank only adds HfO₂ to HfO₂, which should shift nothing, yet its vacuum step lies 0.41 ± 0.05 V from that of the stack with no layer, for an unknown cause. So the zero of these shifts is unsure by about that much, and those from the blank were mostly more negative than the measured ones.", "threshold_shift_of_all_cells_V": {"mean": -0.842, "standard_error": 0.06, "cells": 122, "mean_from_the_stack_with_no_layer": -0.416}, "r2SCAN": {"vacuum_step_hafnia_less_silica_eV": -1.242, "slab_gap_eV": 0.989, "highest_filled_state_shares": {"O": 0.94, "Si": 0.04, "Hf": 0.0, "Ca": 0.02, "Ce": 0.0}, "lowest_empty_state_shares": {"O": 0.04, "Si": 0.0, "Hf": 0.0, "Ca": 0.0, "Ce": 0.96}, "threshold_shift_V": -0.674, "largest_force_left_eV_per_angstrom": 0.041, "dopants": {"Ca": {"effective_coordination_number": 5.18, "oxygen_bond_angstrom": 2.346, "share_of_its_oxygens_on_Si": 0.62, "share_of_its_oxygens_on_Hf": 0.34}, "Ce": {"effective_coordination_number": 5.02, "oxygen_bond_angstrom": 2.232, "share_of_its_oxygens_on_Si": 0.48, "share_of_its_oxygens_on_Hf": 0.41}}, "Si_O_Si_bridges": 38, "oxygens_on_one_Si": 20, "O_O_bonds": 0}, "structure_from_the_learned_potentials": {"cell_angstrom": [10.5, 10.5, 30.0], "elements": "O Si Si Si O O O Si O O O Si Si O Si O Si Si Si O Si O O Si O O O Si Si O O O O O Si O O Si O O Si O O O O Si O O Si O O O O Si O Si O O O Si Si O O Si O O O O O O O O O O O O O O O Hf O O O Hf O O O Hf O O Hf O Hf O O O O Hf O O O Hf O O Hf O O Hf Hf Hf O O O Hf O Hf O O O O O Hf Hf Hf Hf O O O Hf Hf O O Hf O O O Hf Hf Hf O Hf O O O O O O O O O Ca O Ca Ce Ce Ce Ca O O O O Ca Ca O O O O O Ce O Ce Ce Ca O", "tags": "001111000001101110010001101001100011101001111100110101001111100011011110122121111112121212212111211222211221211221212212121221111222122211212221111111111111111111111111111111", "positions_angstrom": [[3.377, 3.662, 5.727], [4.443, 4.417, 6.71], [7.117, 6.512, 8.887], [8.576, 9.836, 12.443], [1.968, 5.536, 17.297], [4.668, 4.691, 11.684], [4.053, 10.207, 8.175], [3.452, 9.07, 7.172], [10.32, 10.194, 5.54], [0.429, 7.787, 6.823], [9.6, 4.135, 7.038], [2.846, 7.366, 12.7], [4.815, 10.289, 9.694], [0.727, 4.237, 5.083], [5.546, 2.5, 15.049], [4.565, 10.18, 13.102], [9.447, 8.524, 9.817], [1.226, 7.245, 8.172], [0.24, 4.218, 8.157], [10.277, 9.302, 18.672], [5.361, 7.169, 6.655], [0.87, 9.965, 7.995], [9.397, 2.346, 5.049], [4.439, 10.269, 14.751], [0.51, 1.458, 9.897], [4.699, 8.564, 6.268], [8.51, 2.063, 9.778], [9.644, 3.925, 5.451], [10.428, 0.563, 8.67], [7.516, 9.097, 13.376], [9.257, 10.017, 9.168], [4.219, 6.012, 6.588], [7.773, 5.666, 7.682], [6.551, 6.678, 5.663], [9.988, 8.861, 17.098], [5.178, 3.481, 16.329], [10.311, 3.903, 9.649], [0.819, 9.331, 6.495], [4.31, 1.428, 15.006], [2.749, 7.837, 8.01], [1.814, 3.294, 5.929], [8.235, 7.532, 9.44], [8.39, 8.535, 16.889], [1.724, 7.35, 13.911], [6.725, 3.081, 11.241], [3.09, 4.695, 12.136], [6.019, 4.172, 6.318], [0.948, 5.666, 8.268], [7.169, 1.634, 10.604], [5.951, 1.02, 9.703], [9.992, 1.498, 7.417], [6.94, 1.833, 15.508], [1.41, 1.772, 5.519], [3.215, 10.333, 12.158], [2.364, 9.515, 6.044], [7.235, 5.285, 6.173], [2.903, 4.623, 13.78], [3.597, 0.464, 10.676], [0.388, 7.855, 9.462], [9.89, 2.586, 10.481], [6.27, 4.653, 11.433], [4.112, 3.984, 8.235], [5.928, 7.349, 8.183], [10.37, 1.303, 5.835], [6.59, 5.588, 10.113], [2.091, 0.627, 12.998], [1.483, 3.366, 7.527], [9.266, 8.794, 11.398], [5.362, 8.993, 10.373], [7.05, 5.38, 12.658], [2.505, 6.158, 11.666], [8.346, 4.826, 5.056], [10.28, 10.204, 16.157], [3.366, 5.341, 23.133], [10.365, 0.09, 23.13], [3.491, 4.11, 19.104], [6.865, 7.868, 22.943], [5.118, 9.194, 21.054], [8.366, 0.994, 17.559], [3.319, 8.114, 20.786], [6.622, 6.795, 19.142], [3.407, 9.546, 19.22], [5.088, 1.493, 21.288], [10.366, 3.867, 24.519], [1.457, 9.174, 20.811], [8.614, 2.573, 24.89], [8.665, 9.186, 20.803], [1.615, 1.203, 23.413], [1.598, 1.458, 21.253], [5.114, 7.825, 24.898], [3.366, 3.865, 24.516], [5.163, 6.684, 21.293], [5.117, 1.202, 23.413], [8.558, 6.749, 21.285], [1.624, 6.696, 21.243], [8.5, 3.644, 17.104], [3.364, 2.614, 22.929], [10.304, 7.859, 20.746], [5.111, 1.226, 17.737], [1.619, 5.013, 24.95], [3.365, 0.087, 23.127], [8.615, 6.459, 23.43], [1.615, 2.573, 24.883], [10.033, 4.855, 14.387], [8.546, 0.244, 19.539], [8.616, 10.27, 24.947], [10.366, 5.343, 23.137], [5.079, 5.435, 19.649], [10.364, 9.122, 24.525], [1.641, 5.423, 19.368], [6.506, 4.019, 18.991], [5.115, 2.572, 24.885], [10.358, 2.618, 22.932], [6.869, 2.47, 17.565], [5.116, 5.012, 24.948], [10.399, 2.875, 20.759], [10.356, 7.87, 22.944], [8.613, 7.826, 24.905], [6.901, 1.544, 19.479], [6.864, 2.616, 22.93], [9.61, 2.192, 14.812], [8.615, 1.206, 23.415], [6.914, 2.973, 20.894], [5.118, 6.454, 23.426], [6.867, 3.865, 24.518], [0.389, 7.788, 16.27], [10.474, 6.581, 19.222], [8.606, 1.434, 21.286], [6.877, 8.038, 20.799], [3.366, 9.121, 24.522], [6.867, 5.341, 23.135], [1.617, 10.268, 24.944], [1.653, 0.233, 19.513], [5.114, 10.268, 24.945], [1.613, 7.826, 24.897], [8.617, 5.014, 24.951], [3.353, 2.942, 20.898], [5.051, 0.26, 19.646], [6.866, 9.12, 24.524], [1.636, 4.042, 20.996], [1.616, 6.456, 23.427], [6.866, 0.088, 23.13], [3.363, 7.866, 22.941], [0.256, 3.856, 18.896], [9.778, 10.296, 13.433], [1.699, 1.042, 17.581], [3.44, 6.689, 19.346], [3.298, 1.545, 19.462], [5.672, 6.576, 16.326], [10.312, 1.323, 19.39], [8.637, 5.231, 18.893], [2.585, 8.826, 12.001], [6.13, 7.911, 12.116], [10.251, 2.258, 17.024], [8.446, 3.566, 13.852], [6.202, 8.183, 17.198], [8.078, 10.4, 15.277], [4.341, 7.216, 13.259], [9.833, 2.845, 12.046], [5.926, 3.397, 13.815], [2.338, 3.449, 11.484], [3.027, 2.668, 9.504], [5.099, 5.443, 14.425], [7.748, 0.602, 11.737], [6.726, 9.516, 19.128], [8.658, 3.936, 20.75], [5.701, 9.666, 15.546], [3.032, 9.655, 15.251], [1.214, 5.656, 15.47], [5.12, 4.06, 21.154], [1.059, 9.458, 14.463], [3.274, 2.465, 17.28], [1.27, 2.687, 13.445], [1.537, 3.162, 15.97]]}, "structure_after_r2SCAN": {"cell_angstrom": [10.5, 10.5, 30.0], "elements": "O Si Si Si O O O Si O O O Si Si O Si O Si Si Si O Si O O Si O O O Si Si O O O O O Si O O Si O O Si O O O O Si O O Si O O O O Si O Si O O O Si Si O O Si O O O O O O O O O O O O O O O Hf O O O Hf O O O Hf O O Hf O Hf O O O O Hf O O O Hf O O Hf O O Hf Hf Hf O O O Hf O Hf O O O O O Hf Hf Hf Hf O O O Hf Hf O O Hf O O O Hf Hf Hf O Hf O O O O O O O O O Ca O Ca Ce Ce Ce Ca O O O O Ca Ca O O O O O Ce O Ce Ce Ca O", "tags": "001111000001101110010001101001100011101001111100110101001111100011011110122121111112121212212111211222211221211221212212121221111222122211212221111111111111111111111111111111", "positions_angstrom": [[3.377, 3.662, 5.727], [4.443, 4.417, 6.71], [7.118, 6.521, 8.873], [8.494, 9.858, 12.341], [1.832, 5.518, 17.112], [4.559, 4.707, 11.537], [4.053, 10.207, 8.175], [3.452, 9.07, 7.172], [10.32, 10.194, 5.54], [0.429, 7.787, 6.823], [9.6, 4.135, 7.038], [2.741, 7.388, 12.532], [4.792, 10.31, 9.669], [0.727, 4.237, 5.083], [5.383, 2.487, 14.851], [4.455, 10.177, 13.004], [9.447, 8.529, 9.788], [1.226, 7.245, 8.172], [0.24, 4.218, 8.157], [10.163, 9.259, 18.47], [5.361, 7.169, 6.655], [0.87, 9.965, 7.995], [9.397, 2.346, 5.049], [4.312, 10.254, 14.644], [0.464, 1.462, 9.911], [4.699, 8.564, 6.268], [8.46, 2.083, 9.691], [9.644, 3.925, 5.451], [10.428, 0.563, 8.67], [7.434, 9.09, 13.246], [9.245, 10.018, 9.139], [4.219, 6.012, 6.588], [7.773, 5.666, 7.682], [6.551, 6.678, 5.663], [9.874, 8.822, 16.904], [5.044, 3.474, 16.132], [10.274, 3.917, 9.637], [0.819, 9.331, 6.495], [4.152, 1.412, 14.865], [2.749, 7.837, 8.01], [1.814, 3.294, 5.929], [8.226, 7.542, 9.433], [8.281, 8.488, 16.708], [1.601, 7.366, 13.721], [6.672, 3.105, 11.151], [2.971, 4.727, 11.975], [6.019, 4.172, 6.318], [0.948, 5.666, 8.268], [7.121, 1.663, 10.513], [5.905, 1.047, 9.63], [9.992, 1.498, 7.417], [6.8, 1.843, 15.276], [1.41, 1.772, 5.519], [3.122, 10.354, 12.058], [2.364, 9.515, 6.044], [7.235, 5.285, 6.173], [2.765, 4.68, 13.618], [3.556, 0.505, 10.613], [0.383, 7.855, 9.457], [9.824, 2.594, 10.431], [6.17, 4.65, 11.366], [4.112, 3.984, 8.235], [5.928, 7.349, 8.183], [10.37, 1.303, 5.835], [6.567, 5.624, 10.105], [1.98, 0.639, 12.888], [1.483, 3.366, 7.527], [9.27, 8.812, 11.367], [5.323, 9.019, 10.356], [6.912, 5.365, 12.632], [2.412, 6.191, 11.479], [8.346, 4.826, 5.056], [10.158, 10.169, 15.981], [3.178, 5.276, 22.906], [10.177, 0.025, 22.902], [3.313, 4.06, 18.892], [6.677, 7.803, 22.715], [4.944, 9.148, 20.819], [8.194, 0.973, 17.342], [3.139, 8.067, 20.567], [6.436, 6.743, 18.921], [3.221, 9.497, 19.003], [4.906, 1.44, 21.057], [10.178, 3.802, 24.291], [1.28, 9.12, 20.601], [8.426, 2.508, 24.663], [8.486, 9.127, 20.554], [1.428, 1.139, 23.185], [1.416, 1.397, 21.023], [4.927, 7.761, 24.671], [3.178, 3.801, 24.288], [4.987, 6.633, 21.068], [4.929, 1.138, 23.185], [8.373, 6.688, 21.042], [1.442, 6.637, 21.01], [8.312, 3.633, 16.873], [3.176, 2.55, 22.702], [10.127, 7.807, 20.531], [4.952, 1.202, 17.522], [1.432, 4.948, 24.722], [3.178, 0.023, 22.899], [8.428, 6.394, 23.202], [1.427, 2.508, 24.656], [9.878, 4.851, 14.289], [8.368, 0.202, 19.318], [8.428, 10.205, 24.719], [10.178, 5.278, 22.91], [4.896, 5.38, 19.445], [10.177, 9.058, 24.298], [1.465, 5.381, 19.174], [6.325, 3.97, 18.784], [4.928, 2.507, 24.657], [10.17, 2.553, 22.704], [6.705, 2.442, 17.362], [4.928, 4.947, 24.721], [10.225, 2.812, 20.55], [10.169, 7.805, 22.716], [8.425, 7.762, 24.677], [6.722, 1.488, 19.266], [6.676, 2.551, 22.703], [9.486, 2.186, 14.692], [8.427, 1.141, 23.188], [6.73, 2.915, 20.68], [4.93, 6.39, 23.199], [6.679, 3.8, 24.29], [0.274, 7.755, 16.067], [10.295, 6.53, 18.997], [8.422, 1.37, 21.061], [6.7, 7.982, 20.582], [3.178, 9.056, 24.294], [6.68, 5.276, 22.907], [1.429, 10.203, 24.716], [1.47, 0.172, 19.293], [4.927, 10.203, 24.717], [1.425, 7.762, 24.669], [8.43, 4.949, 24.723], [3.172, 2.882, 20.68], [4.863, 0.216, 19.422], [6.678, 9.056, 24.297], [1.451, 3.984, 20.78], [1.428, 6.391, 23.199], [6.679, 0.023, 22.902], [3.176, 7.801, 22.714], [0.104, 3.795, 18.652], [9.663, 10.374, 13.336], [1.523, 1.034, 17.365], [3.265, 6.639, 19.139], [3.119, 1.49, 19.234], [5.612, 6.491, 16.121], [10.128, 1.276, 19.169], [8.442, 5.21, 18.694], [2.474, 8.862, 11.86], [6.086, 7.846, 12.01], [10.102, 2.257, 16.855], [8.294, 3.577, 13.774], [6.098, 8.112, 17.013], [7.949, 10.398, 15.146], [4.227, 7.227, 13.108], [9.698, 2.857, 11.991], [5.702, 3.36, 13.593], [2.221, 3.466, 11.359], [3.017, 2.644, 9.439], [4.955, 5.418, 14.265], [7.675, 0.622, 11.643], [6.544, 9.459, 18.885], [8.485, 3.862, 20.504], [5.59, 9.663, 15.415], [2.91, 9.631, 15.14], [1.106, 5.676, 15.28], [4.933, 4.007, 20.944], [0.942, 9.473, 14.283], [3.113, 2.443, 17.075], [1.142, 2.708, 13.338], [1.432, 3.155, 15.767]]}, "run_times": ["melt and quench of 2 cells with the learned potential PET-MAD, 64 runs (174 atoms): 2,897 to 6,172 s each on 4 vCPUs (AMD EPYC, Intel Xeon).", "r²SCAN relaxation, 128 runs (174 atoms): 492 to 6,508 s each on 16 vCPUs (AMD EPYC, Intel Xeon).", "HSE06 single point, 3 runs (174 atoms): 1,021 to 1,399 s each on 16 vCPUs (Intel Xeon)."]}